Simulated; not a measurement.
{"formula": "Hf4Ni3Pt", "space_group": "Pmm2", "property": "electric field gradients and quadrupole couplings", "method": {"name": "r²SCAN", "program": "our DFT code", "known_error": "These runs use's own PAW data, which differ from the ground state's."}, "notes": ["The gradients are for atoms at rest. Vzz is the tensor's principal value of largest size. A coupling is the size of eQVzz/h, for the isotope's tabulated quadrupole moment Q (Stone, IAEA, INDC(NDS)-0833, 2021). A site's number counts its element's sites in the structure's order.", "Spin–orbit coupling is left out, which can move the gradients at and beside Hf and Pt. In our tests it moved some heavy elements' by next to nothing, and Bi's in Bi₂Se₃ by over half.", "We haven't compared a gradient at Pt with measurement, so the known error doesn't cover it."], "structure": {"cell": {"a": 3.272, "b": 4.121, "c": 9.929}, "sites": [["Hf", "1a", 0, 0, 0], ["Hf", "1b", 0, 0.5, 0.2949], ["Hf", "1c", 0.5, 0, 0.5076], ["Hf", "1d", 0.5, 0.5, 0.7775], ["Ni", "1a", 0, 0, 0.7275], ["Ni", "1b", 0, 0.5, 0.5636], ["Ni", "1c", 0.5, 0, 0.2403], ["Pt", "1d", 0.5, 0.5, 0.0616]], "relaxed_in": "r²SCAN", "starting_structure": "a calculated one from the Alexandria database"}, "values": {"sites": {"Hf1": {"Vzz_1e21_V_per_m2": 5.19, "asymmetry": 0.64, "isotope": "177Hf", "quadrupole_coupling_size_MHz": 423, "highest_NQR_line_MHz": 86.7}, "Hf2": {"Vzz_1e21_V_per_m2": -5.36, "asymmetry": 0.09, "isotope": "177Hf", "quadrupole_coupling_size_MHz": 437, "highest_NQR_line_MHz": 93.5}, "Hf3": {"Vzz_1e21_V_per_m2": -5.05, "asymmetry": 0.56, "isotope": "177Hf", "quadrupole_coupling_size_MHz": 412, "highest_NQR_line_MHz": 85.3}, "Hf4": {"Vzz_1e21_V_per_m2": -4.8, "asymmetry": 0.09, "isotope": "177Hf", "quadrupole_coupling_size_MHz": 391, "highest_NQR_line_MHz": 83.7}, "Ni1": {"Vzz_1e21_V_per_m2": 5.27, "asymmetry": 0.37, "isotope": "61Ni", "quadrupole_coupling_size_MHz": 20.7, "highest_NQR_line_MHz": 10.6}, "Ni2": {"Vzz_1e21_V_per_m2": 4.87, "asymmetry": 0.1, "isotope": "61Ni", "quadrupole_coupling_size_MHz": 19.1, "highest_NQR_line_MHz": 9.55}, "Ni3": {"Vzz_1e21_V_per_m2": 4.27, "asymmetry": 0.69, "isotope": "61Ni", "quadrupole_coupling_size_MHz": 16.7, "highest_NQR_line_MHz": 8.99}, "Pt": {"Vzz_1e21_V_per_m2": 35.5, "asymmetry": 0.28, "Vzz_axis": "along a"}}}, "ground_state": {"method": "r²SCAN", "program": "our DFT code", "energy_above_hull_meV_per_atom": 17, "magnetic_order": "none"}, "notes_on_the_results": {"notes": ["By Löwdin's projections in our DFT code, Pt's d orbitals hold 8.85 electrons, and dxy + dx²−y² − (dxz + dyz)/2 − dz² is −0.06, with z along the axis of Vzz. These counts move charge from anions to cations, so they compare only between sites with like neighbours, and to about 0.03 electron. A positive imbalance makes Vzz more positive, but uneven p orbitals, which aren't counted, often outweigh it.", "The gradient at Pt is what is left of large parts that cancel.", "The gradient at Ni1, Ni2 and Ni3 is less sure than the known error says. In our repeats of gradients over 0.3 × 10²¹ V/m² that passed our other checks, our DFT code's and VASP's sizes differed by over a quarter at 17 of 48 sites of Ni, against 4% of the sites of most other elements.", "At Hf1, Hf2, Hf3, Hf4, Ni1, Ni2 and Ni3, a coarser mesh of k-points may change the gradient by up to a quarter, or by 0.04 × 10²¹ V/m² where it is small."]}, "run_times": {"this_property": ["Our DFT code, r²SCAN single point with electric field gradients (8 atoms, 2,856 k-points): 1.7 min on 16 vCPUs (Intel Xeon).", "Our DFT code, r²SCAN single point with electric field gradients on a coarser k-mesh as a check (8 atoms, 1,430 k-points): 94 s on 4 vCPUs (Intel Xeon).", "Our DFT code, r²SCAN single point (8 atoms, 672 k-points): 1.9 min on 4 vCPUs (AMD EPYC).", "Together these used 41 vCPU-minutes."]}}